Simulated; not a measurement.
{"formula": "MnGe2Se4", "space_group": "R-3m", "property": "relaxed structure and formation energy", "method": {"name": "r²SCAN+rVV10", "program": "dft", "known_error": "On layered crystals in our tests, it missed measured formation enthalpies by 0.08 eV per atom and volumes by 1.9% on average. Its competing phases and elements may have used any of our builds. Put on one zero, their energies agreed within 0.13 meV per atom in nine of ten, but about one magnetic run in fifty ended in another state."}, "notes": ["A learned potential took the relaxation's first steps, and DFT finished it. No distortion of lower symmetry was looked for, except any that an order of spins or orbitals brings, so the crystal may be unstable against one.", "The hull is built from a list of measured and predicted phases of these elements, in the same method. Most of those were relaxed by a learned potential and then loosely by DFT, which in a few left the potential's cell as it was.", "In our tests the cohesive energies of 22 transition metals missed by 0.4 eV per atom on average, and a compound carries its elements' errors in proportion.", "The states at the Fermi level are averaged over about 0.1 eV.", "A label such as Se1 counts that element's sites, in the structure's order.", "Our list of phases has no other structure of this formula, so none was compared.", "Without a U, r²SCAN+rVV10 can turn an insulating sulfide or selenide with moments into a metal, as r²SCAN did GaV₄S₈ in our tests, though most such metals had no gap in HSE06 either.", "r²SCAN+rVV10 can give a metal moments that are too large, or that the real one lacks, and can choose the wrong order."], "caution": "Some of these results are doubtful; see the notes after them.", "values": {"formation_energy_eV_per_atom": -0.432, "energy_above_hull_meV_per_atom": 32, "cohesive_energy_eV_per_atom": 3.63, "band_gap_eV": 0.0, "states_at_fermi_level_per_eV_per_atom": 0.26, "unenhanced_sommerfeld_coefficient_mJ_per_K2_per_mol_of_atoms": 0.6, "density_g_per_cm3": 5.62, "volume_Å3_per_atom": 21.8, "magnetic_order": "antiferromagnetic", "kind_of_order_is_decided_in_this_method": true, "net_moment_μB_per_formula_unit": 0.0, "dimensions_of_bonding": 2, "is_polar": false, "nearest_neighbours_Å": {"Ge–Se": 2.55, "Mn–Se": 2.58}, "neighbours": {"Mn": "6 Se at 2.58 Å [MnSe₆ octahedron]", "Ge": "6 Se (3 at 2.55 and 3 at 2.95 Å)", "Se1": "3 Ge at 2.55 Å", "Se2": "3 Mn at 2.58 Å and 3 Ge at 2.95 Å"}, "shortest_distances_of_other_pairs_Å": {"Mn–Mn": 3.71, "Ge–Ge": 3.71}, "lowest_mixture_of_other_formulas": [{"formula": "GeSe2", "space_group": "I-42d", "share_of_atoms": 0.429, "formation_energy_eV_per_atom": -0.301, "structure_is_from": "the Materials Project"}, {"formula": "GeSe", "space_group": "R-3m", "share_of_atoms": 0.286, "formation_energy_eV_per_atom": -0.242, "structure_is_from": "Alexandria"}, {"formula": "MnSe", "space_group": "P6_3/mmc", "share_of_atoms": 0.286, "formation_energy_eV_per_atom": -0.93, "structure_is_from": "the Materials Project"}], "energy_above_that_mixture_meV_per_atom": 32}, "structure": {"cell": {"a": 3.712, "c": 38.363}, "sites": [["Mn", "3a", 0, 0, 0], ["Ge", "6c", 0, 0, 0.2432], ["Se", "6c", 0, 0, 0.1261], ["Se", "6c", 0, 0, 0.3706]], "relaxed_in": "r²SCAN+rVV10", "before_relaxation": {"source": "a calculated one from the Alexandria database", "space_group": "R-3m", "cell": {"a": 3.733, "c": 40.388}, "sites": [["Mn", "3a", 0, 0, 0], ["Ge", "6c", 0, 0, 0.2441], ["Se", "6c", 0, 0, 0.1239], ["Se", "6c", 0, 0, 0.3674]]}}, "notes_on_the_results": {"notes": ["Through its 6 Se, Mn shares edges with 6 Mn and 6 Ge, and corners with 6 Ge. Through its 6 Se, Ge shares edges with 3 Mn and 6 Ge, and corners with 3 Mn.", "The strongest bonds, judged by their lengths, form layers, and the shortest contact between those is Se–Se at 3.78 Å.", "The formation energy is relative to antiferromagnetic δ-Mn (lower in r²SCAN+rVV10 than its usual form), diamond Ge and trigonal Se.", "The GeSe in the mixture lies 29 meV per atom below a measured form, which is in space group Pnma (COD 1528768).", "The relaxed crystal is itself among the listed phases, one from Alexandria.", "A non-collinear magnetic order, of which none was calculated, is likely to be lower.", "In its magnetic order, a distortion strains the crystal by up to 0.5% and shifts atoms by up to 0.03 Å, which is averaged out in the structure that is given. Before that averaging, Mn has 6 Se at 2.55 to 2.59 Å.", "Its electrons could fill whole bands, but these overlap the next by at least 0.82 eV."]}, "run_times": {"relaxation_and_ground_state": ["The learned potential PET-OMat, first guess at the structure, which DFT may not use (7 atoms): 13 s on 4 vCPUs (Intel Xeon).", "r²SCAN+rVV10 single point, 9 runs (7 atoms, spin-polarised): from 5 s (100 k-points) to 25 s (400 k-points, light settings) on 4 vCPUs, summing to 94 s.", "r²SCAN+rVV10 single point (14 atoms, 196 k-points, spin-polarised, light settings): 3 s on one H100 GPU.", "r²SCAN+rVV10 single point, 8 runs (spin-polarised, light settings): from 5 s (14 atoms, 121 k-points) to 2.4 min (28 atoms, 400 k-points) on 16 vCPUs, summing to 4.7 min.", "r²SCAN+rVV10 relaxation, 3 runs (spin-polarised): from 16 s (7 atoms, 675 k-points, 6 steps) to 55 s (28 atoms, 80 k-points, 7 steps) on 16 vCPUs (AMD EPYC), summing to 93 s.", "r²SCAN+rVV10 relaxation, 2 runs (spin-polarised): 5 s (14 atoms, 361 k-points, 6 steps) and 8 s (28 atoms, 150 k-points, 5 steps) on one H100 GPU.", "r²SCAN+rVV10 single point with band energies, 2 runs (28 atoms, 150 k-points, spin-polarised): 5 s (bands at 30 k-points) and 6 s (bands at 130 k-points) on one H100 GPU.", "r²SCAN+rVV10 single point with band energies (28 atoms, 150 k-points, bands at 41 k-points, spin-polarised): 53 s on 16 vCPUs (AMD EPYC).", "Together these used 2.0 vCPU-hours and 27 s of an H100."]}}